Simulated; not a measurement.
{"formula": "C2HAgN4O2", "space_group": "P2_1/c", "property": "spin–orbit splittings at the band edges", "method": {"name": "r²SCAN with spin–orbit coupling", "program": "dft", "known_error": "In our tests on 11 semiconductors with no atom heavier than tellurium, r²SCAN's split-off energies were typically 5% under the measured ones (in Carrier and Wei, arXiv:cond-mat/0403409), while its gaps are usually too narrow, and its spin splittings have had only one test against measurement (Sakano et al., arXiv:1205.3005)."}, "notes": ["The bands, and so the gap, were made self-consistent with spin–orbit coupling, with no atom moved.", "The crystal has an inversion, which with time reversal keeps every level twofold, so no band's spins are split.", "Coordinates of k are in the reciprocal axes of the conventional cell.", "The remaining notes are on the crystal's structure and ground state.", "r²SCAN+rVV10 puts Cu's and Ag's filled d levels too high, so such a compound's gap is typically 0.6 to 1.1 eV too narrow, and can close."], "caution": "The crystal's structure or ground state is in some doubt; see the notes after the results.", "structure": {"cell": {"a": 3.337, "b": 11.471, "c": 11.364, "beta": 91.51}, "sites": [["Ag", "4e", 0.1324, 0.1237, 0.1291], ["C", "4e", 0.0577, 0.1176, 0.7465], ["C", "4e", 0.2939, 0.233, 0.8702], ["O", "4e", 0.4051, 0.6734, 0.9748], ["O", "4e", 0.49, 0.5793, 0.1398], ["N", "4e", 0.0957, 0.0591, 0.8484], ["N", "4e", 0.1765, 0.2285, 0.7564], ["N", "4e", 0.2492, 0.134, 0.9292], ["N", "4e", 0.4743, 0.1663, 0.4222], ["H", "4e", 0.0566, 0.5786, 0.8338]], "relaxed_in": "r²SCAN+rVV10", "starting_structure": "a measured one from the Crystallography Open Database"}, "values": {"r²SCAN_gap_without_the_coupling_eV": 1.59, "r²SCAN_gap_with_the_coupling_eV": 1.56, "valence_top_at": "Γ", "conduction_bottom_at": "near k = (0.5, 0.33, 0)", "valence_spin_splitting_meV": 0, "valence_spin_splitting_coefficient_α_eV_Å": 0, "conduction_spin_splitting_meV": 0, "conduction_spin_splitting_coefficient_α_eV_Å": 0}, "ground_state": {"method": "r²SCAN+rVV10", "program": "dft", "energy_above_hull_meV_per_atom": 549, "magnetic_order": "none"}, "notes_on_the_results": {"notes": ["Without the coupling, neither edge is a threefold level that lies clear of the other bands, so no split-off energy is given.", "The remaining notes are on the crystal's structure and ground state.", "Its volume ends 8% smaller and its cell's a ends 7% shorter than in the measured structure from which it began. The calculation leaves out thermal and zero-point expansion."]}, "run_times": {"this_property": ["r²SCAN single point (40 atoms, 24 k-points): 15 s on 4 vCPUs (AMD EPYC).", "r²SCAN single point (40 atoms, 108 k-points): 16 s on 16 vCPUs (AMD EPYC).", "r²SCAN single point with band energies, 2 runs (40 atoms, 24 k-points): 16 s (bands at 59 k-points) and 20 s (bands at 81 k-points) on 16 vCPUs (AMD EPYC).", "r²SCAN+SOC single point with band energies (40 atoms, 24 k-points, with a search for the band edges over many further k-points): 40 s on 16 vCPUs (AMD EPYC).", "Together these used 26 vCPU-minutes."]}}